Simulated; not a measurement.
{"formula": "BaAg2O4", "space_group": "I4_1/a", "property": "lattice thermal conductivity", "of": {"temperature_K": 300}, "method": {"name": "the phonons' Boltzmann equation with three-phonon, four-phonon and isotope scattering, and wave-like tunnelling between branches, on forces from r²SCAN", "program": "The DFT code, phono3py 4.13 and FourPhonon 1.3, with our own scripts for the force constants", "known_error": "In our test of r²SCAN near 300 K on 44 crystals that are bonded in three dimensions, it lay typically 13% above single crystals' measured values and 50% above polycrystals', and one in ten was off by a factor of 2."}, "notes": ["The crystal is taken as perfectly ordered, and any mixing of its elements on one kind of site, as in a solid solution, would usually lower the conductivity, and greatly if their masses differ widely.", "The conductivity is a mean over directions, for the perfect lattice as it is at 0 K, whether or not that survives to this temperature.", "The force constants were fitted to the forces in 100 randomly displaced supercells, with Born charges found by perturbation theory with r²SCAN.", "The strongest bonds set the cubic forces' share, which says little of a loosely held atom.", "The carriers' medians are weighted by the heat that each mode carries, and that of the free path needn't be the product of the other two. These medians follow whichever modes still carry the heat, so more scattering can raise them.", "Branches are counted from the lowest at each wavevector.", "The phonons' mesh has 490 wavevectors, and a listed mode's share of the heat is that of all its equivalent wavevectors together. The modes nearest Γ also stand for the longer waves that the mesh misses, so their shares, and those of the lowest frequencies, depend on the mesh.", "Tunnelling between branches is in the conductivity, and is left out of the shares of the heat and of the medians.", "Wavevectors q are in the reciprocal axes of the conventional cell.", "The remaining notes are on the crystal's structure and ground state.", "In our tests on oxides and fluorides of Cu or Ag that is beyond divalent, the gap in r²SCAN was typically 45 to 65% narrower than HSE06's, which may itself be too wide."], "values": {"conductivity_W_per_m_K": 9.7, "conductivity_by_axis_W_per_m_K": {"a": 9.5, "b": 9.5, "c": 10}, "isotopically_pure_conductivity_W_per_m_K": 9.7, "conductivity_in_100_nm_grains_W_per_m_K": 5.6, "conductivity_by_axis_within_one_100_nm_grain_W_per_m_K": {"a": 5.5, "b": 5.5, "c": 5.7}, "frequency_below_which_heat_is_carried_in_100_nm_grains_cm-1": {"50%": 64, "90%": 143}, "percent_of_heat_by_the_lowest_three_branches_in_100_nm_grains": 64, "lattice_thermal_diffusivity_mm2_per_s": 4.3, "isochoric_heat_capacity_MJ_per_m3_K": 2.23, "heat_carriers": {"median_free_path_nm": 72, "median_speed_km_per_s": 2.3, "median_lifetime_ps": 26, "percent_of_heat_capacity_that_carries_half_the_heat": 1.3}, "frequency_below_which_heat_is_carried_cm-1": {"50%": 48, "90%": 112}, "percent_of_heat_by_frequency_cm-1": {"0 to 20": 11, "20 to 40": 25, "40 to 60": 27, "60 to 80": 15, "80 to 100": 9, "100 to 120": 4, "120 to 140": 3, "140 to 160": 1, "over 160": 5}, "percent_of_heat_by_branch": {"1": 31, "2": 22, "3": 25, "4": 5, "5": 3, "6": 2, "7 to 42": 12}, "modes_that_carry_the_most_heat": [{"branch": 3, "at": "q = (1/7, 0, 1/5)", "equivalent_wavevectors": 8, "frequency_cm-1": 48, "speed_km_per_s": 5.1, "lifetime_ps": 35, "percent_of_heat": 4.7}, {"branch": 3, "at": "q = (1/7, 0, 0)", "equivalent_wavevectors": 4, "frequency_cm-1": 32, "speed_km_per_s": 4.3, "lifetime_ps": 63, "percent_of_heat": 3.9}, {"branch": 1, "at": "q = (1/7, 0, 0)", "equivalent_wavevectors": 4, "frequency_cm-1": 14, "speed_km_per_s": 2.8, "lifetime_ps": 110, "percent_of_heat": 3.0}, {"branch": 1, "at": "q = (1/7, 0, 1/5)", "equivalent_wavevectors": 8, "frequency_cm-1": 20, "speed_km_per_s": 2.4, "lifetime_ps": 92, "percent_of_heat": 2.7}, {"branch": 2, "at": "q = (1/7, 0, 0)", "equivalent_wavevectors": 4, "frequency_cm-1": 17, "speed_km_per_s": 2.3, "lifetime_ps": 160, "percent_of_heat": 2.7}, {"branch": 3, "at": "q = (1/7, 1/7, 1/5)", "equivalent_wavevectors": 8, "frequency_cm-1": 57, "speed_km_per_s": 4.6, "lifetime_ps": 25, "percent_of_heat": 2.6}, {"branch": 2, "at": "q = (1/7, 0, 1/5)", "equivalent_wavevectors": 8, "frequency_cm-1": 26, "speed_km_per_s": 2.6, "lifetime_ps": 64, "percent_of_heat": 2.4}, {"branch": 3, "at": "q = (0, 0, 1/5)", "equivalent_wavevectors": 2, "frequency_cm-1": 39, "speed_km_per_s": 5.9, "lifetime_ps": 50, "percent_of_heat": 2.3}], "heat_capacity_weighted_anharmonic_linewidth_percent_of_frequency": 1.6, "cubic_forces_at_classical_thermal_displacements_percent_of_harmonic": 16, "four_phonon_percent_of_heat_carrying_phonons_scattering": 4, "tunnelling_percent_of_conductivity": 3}, "structure": {"origin_choice": 2, "cell": {"a": 6.41, "c": 10.29}, "sites": [["Ag", "8c", 0, 0, 0], ["Ba", "4b", 0, 0.25, 0.625], ["O", "16f", 0.1413, 0.0159, 0.8267]], "relaxed_in": "r²SCAN", "starting_structure": "a calculated one from the Open Quantum Materials Database"}, "ground_state": {"method": "r²SCAN", "program": "dft", "energy_above_hull_meV_per_atom": 0, "magnetic_order": "none"}, "notes_on_the_results": {"notes": ["The conductivity would be 5% higher without four-phonon scattering, and unchanged in the relaxation-time approximation.", "Our own correction for the longest sound waves, which phono3py's mesh samples poorly, gives 13% of the conductivity.", "The grains' walls are taken to scatter every phonon. The conductivity in grains includes 0.26 W/(m K) of tunnelling, which was calculated again with the walls' scattering added to the modes' widths. The values by axis within one grain include tunnelling.", "By the fitted force constants, the lowest optical mode at Γ is 102 cm⁻¹, with 52% of its kinetic energy on Ag and 41% on Ba; and the lowest mode of the waves that double the cell, at q = (1/2, 0, 1/2), is 55 cm⁻¹, moving the atoms mostly perpendicular to c, with 61% of its kinetic energy on Ba, 24% on Ag and 15% on O. A mode can be low because its atoms are heavy, so these shares needn't show which atom is held most loosely.", "A separate calculation of its harmonic spectrum, by frozen waves, found no imaginary mode at its own wavevectors."]}, "run_times": {"this_property": ["Drawing of randomly displaced supercells: 2 s on 4 vCPUs (AMD EPYC).", "r²SCAN single point, 102 runs: from 8 s (42 atoms, 12 k-points) to 31 s (70 atoms, 9 k-points) on 16 vCPUs, summing to 25 min.", "r²SCAN single point, 2 runs (42 atoms, 9 k-points): 17 to 24 s each on 4 vCPUs (AMD EPYC).", "r²SCAN DFPT permittivity and Born charges with their ground state (14 atoms, 5×5×5 k-mesh, further k-points of its own for the field's response): 12 s on 16 vCPUs (AMD EPYC).", "phono3py and FourPhonon, phonon Boltzmann transport with three-phonon scattering and randomly sampled four-phonon processes, after a fit of force constants to given forces (14 atoms, 490 three-phonon q-points): 4.0 min on 16 vCPUs (AMD EPYC).", "Together these used 7.9 vCPU-hours."]}}